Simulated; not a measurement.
{"fragment": "Co(CO)(NO)", "formula": "CoCNO2", "face": "CoSi₂(110)", "about": "Part of a network of reactions for the thermal atomic layer deposition of CoSi2 on itself. The slab was cut from the crystal at rev-vdW-DF2's lattice (a = 5.349 Å), and is 7.6 Å thick, with its lowest 60% of atoms held and Co and Si outermost. In rev-vdW-DF2 its surface energy is 16% above that of the lowest face that was tried, (111), at chemical potentials midway between those of the film's equilibria with its two neighbouring solids. In rev-vdW-DF2's tests of this slab with Cl, CO and an adatom, a finer k-mesh than the energies' moved an energy of adsorption by up to 0.03 eV (1.8%), a wider cell (where the site was the same) by 0.02 eV (1.3%), and more held layers by 0.03 eV (1.8%), where the percentages are of those energies' mean size.", "method": "Plane-wave PAW DFT. rev-vdW-DF2 made the structures and vibrations, from starts that learned potentials proposed, and r²SCAN+rVV10, optB88-vdW and RPBE are single points on those structures. optB88-vdW is close kin to rev-vdW-DF2, so their agreement shows little, and RPBE has no dispersion, so it binds large fragments too weakly. A star marks what is adsorbed. Each fragment is alone in its cell on a clean face, where a film that grows is crowded and rough. Energies are electronic, with no zero-point energy unless they say so. The slab is Co30Si60, with its lowest 54 atoms held, in a cell of 1.21 nm² by 25 Å, with a dipole correction. Its k-mesh is 2×2 shifted for structures and 3×3 shifted for energies, which are extrapolated from a Gaussian smearing of 0.2 eV. Each energy had a search for lower electronic states. rev-vdW-DF2's also tested for a magnet, and the other methods have spin only where it found one. Free molecules and solids were relaxed in rev-vdW-DF2 too, in cells and meshes of their own, and each method has one cutoff for them and the slab. Atoms count as bonded within 1.22 times the sum of their covalent radii plus 0.1 Å, and hollows of different stacking aren't told apart. Wavenumbers are with the slab held still, so by the reduced mass the stretch of a bond to one of its atoms is too low, by up to about half where that atom is much the lighter.", "search": "The learned potential PET-MAD relaxed 112 starts, which were made by docking it at random sites. It then tried 96 changes to the lowest. Another learned potential relaxed 144 more starts. DFT relaxed 5 of the proposed structures.", "known_errors": ["Against 9 binding energies of H, O and small molecules on Ru, Rh and Ir, derived from measurements, the mean absolute error was 0.33 eV (29% of the mean size) in rev-vdW-DF2, 0.49 (43%) in r²SCAN+rVV10, 0.33 (29%) in optB88-vdW and 0.29 (25%) in RPBE. In rev-vdW-DF2, all of them were too strong. RPBE's error is mostly that of NH₃ and two alkanes, which it binds too weakly or not at all. In rev-vdW-DF2, 7 differences between them of over 0.2 eV (0.61 on average) were 25% off, and 100% had the right sign. So rev-vdW-DF2 missed our pass mark (0.2 eV and 25%, with differences under 50% off and 85% right in sign). Trends between faces are barely tested. No measured case had a halogen, a precursor or a large ligand, or was on Mo or a compound.", "In all 26 whole reactions that were checked against tabulated enthalpies (of metal halides, carbonyls and RuO₄), all four methods put the way from the gaseous precursor to the film too far uphill, by a mean 1.6 to 1.9 eV a molecule (47% to 57% of the mean size). Their spread doesn't show this error, and how it's shared among the steps is unknown.", "A random 75 early fragments were searched again, about three times as hard and from another seed. In rev-vdW-DF2 that found a state over 0.1 eV lower (3% of a mean formation energy) in 6 of them, by at most 0.8 eV. The larger ones among them had had about 50 to 65 starts on PET-MAD, where later ones have 112."], "first_starts_that_became_something_else_on_PET-MAD": {"CoN(CO)* + O*": 13, "Co(NO)* + CO*": 10, "Co(CO)* + NO*": 4, "CoON(CO)*": 4}, "formation_energy_eV": {"reaction": "Co(solid) + CH4(g) + 2 H2O(g) + NH3(g) → Co(CO)(NO)* + 5.5 H2(g)", "rev-vdW-DF2": 3.04, "r²SCAN+rVV10": 3.59, "optB88-vdW": 2.85, "RPBE": 3.92, "range": "1.07 eV, 32% of their mean size (0.74 eV without RPBE)", "signs": "agree"}, "in_rev-vdW-DF2": {"bonded": "Co to 3 Co and 5 Si; N to 1 Si; O to 1 Si", "bonds_to_the_slab_Å": {"Co1–Si(s)": [2.3, 2.38, 2.66, 2.69, 2.72], "Co1–Co(s)": [2.68, 2.69, 2.79], "N4–Si(s)": [1.78], "O5–Si(s)": [1.7]}, "own_bonds_Å": {"Co1–C2": 1.75, "C2–O3": 1.15, "Co1–N4": 2.1, "N4–O5": 1.45}, "bader_charge_e": -1.71, "bader_charges_e": {"Co1": 0.2, "C2": 0.96, "O3": -1.09, "N4": -0.82, "O5": -0.95}, "work_function_eV": {"clean": 5.09, "with_it": 5.48}, "d_band_centre_of_the_bonded_atoms_when_clean_eV": -1.27, "largest_move_of_a_slab_atom_Å": 0.37, "poses_and_their_eV_above_it_on_the_structures_mesh": [["Co to 3 Co and 5 Si; N to 1 Si; O to 1 Si", 0.0], ["Co to 2 Co and 2 Si; N to 2 Si; O to 1 Si", 0.01], ["Co to 2 Co and 2 Si; N to 1 Co", 0.2], ["Co to 1 Co and 4 Si; N to 1 Co", 0.32]], "structure_Å": "Co1 0.00 0.00 0.36; C2 0.43 -0.39 2.01; O3 0.65 -0.62 3.11; N4 -1.00 1.50 1.42; O5 -0.10 2.62 1.52; Co(s) 0.58 -1.45 -1.82; Si(s) 1.26 0.75 -1.93; Si(s) -1.32 -0.13 -1.94; Co(s) -2.56 -0.63 -0.10; Co(s) 2.47 1.22 -0.08; Si(s) -2.10 1.65 0.03; Si(s) -0.80 -2.12 -0.05; Si(s) 2.09 -1.05 -0.11; Si(s) 0.71 2.79 0.03"}, "run_times": ["a search for a fragment's poses with the learned potential PET-MAD (95 atoms): 1,277 s on 16 vCPUs (Intel Xeon).", "relaxations with a learned potential, and not DFT (95 atoms): 34 s on one shared H100.", "rev-vdW-DF2 relaxation of a slab, 6 runs (90 to 95 atoms): 25 to 1,204 s each on 16 vCPUs (AMD EPYC, Intel Xeon).", "rev-vdW-DF2 single point on a slab, with a search for lower electronic states, 4 runs (90 to 95 atoms): 59 to 470 s each on 16 vCPUs (AMD EPYC, Intel Xeon).", "r²SCAN+rVV10 single point on a slab, with a search for lower electronic states, 2 runs (90 to 95 atoms): 132 to 225 s each on 16 vCPUs (AMD EPYC).", "optB88-vdW single point on a slab, with a search for lower electronic states, 2 runs (90 to 95 atoms): 154 to 253 s each on 16 vCPUs (Intel Xeon).", "RPBE single point on a slab, with a search for lower electronic states, 2 runs (90 to 95 atoms): 38 to 133 s each on 16 vCPUs (AMD EPYC, Intel Xeon).", "rev-vdW-DF2 force constants of an adsorbate by finite differences in the DFT code (95 atoms): 482 s on 16 vCPUs (AMD EPYC)."]}